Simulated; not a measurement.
{"formula": "Ca2Sn2Se5", "space_group": "Cmc2_1", "property": "effective masses", "method": {"name": "r²SCAN+rVV10 without spin–orbit coupling or phonons, as the bare bands' conductivity masses, averaged over each edge's carriers at 300 K", "program": "The DFT code and BoltzTraP2 26.3.1"}, "notes": ["A carrier's mass is the harmonic mean over directions.", "The distance to the next band is the least at one k-point, among the states within 0.1 eV of the edge.", "Coordinates of k are in the reciprocal axes of the conventional cell."], "caution": "Some of these results are doubtful; see the notes after them.", "values": {"electron_mass_mₑ": 0.2, "electron_masses_by_direction_mₑ": {"along a": 0.16, "along c": 0.21, "along b": 0.27}, "electron_density_of_states_mass_mₑ": 0.2, "effective_density_of_conduction_states_at_300_K_per_cm3": 2.2e+18, "conduction_bottom_at": "Γ", "distance_to_the_next_conduction_band_eV": 0.89, "hole_mass_mₑ": 0.88, "hole_masses_by_direction_mₑ": {"along a": 0.65, "along b": 0.96, "along c": 1.2}, "hole_density_of_states_mass_mₑ": 1.4, "effective_density_of_valence_states_at_300_K_per_cm3": 4e+19, "valence_top_at": "near k = (0.18, 1, 0)", "distance_to_the_next_valence_band_eV": 0.2}, "structure": {"cell": {"a": 4.035, "b": 19.067, "c": 12.669}, "sites": [["Ca", "4a", 0, 0.1253, 0], ["Ca", "4a", 0, 0.1376, 0.3435], ["Sn", "4a", 0, 0.2086, 0.6357], ["Sn", "4a", 0, 0.4529, 0.2449], ["Se", "4a", 0, 0.0281, 0.6182], ["Se", "4a", 0, 0.2833, 0.9807], ["Se", "4a", 0, 0.334, 0.3321], ["Se", "4a", 0, 0.3507, 0.6672], ["Se", "4a", 0, 0.4732, 0.9068]], "relaxed_in": "r²SCAN+rVV10", "starting_structure": "a calculated one from the Open Quantum Materials Database"}, "ground_state": {"method": "r²SCAN+rVV10", "program": "dft", "energy_above_hull_meV_per_atom": 96, "magnetic_order": "none"}, "notes_on_the_results": {"notes": ["The gap of these bands, 0.13 eV, is well under HSE06's with spin–orbit coupling, 0.43, so a light band's mass is probably too light.", "The remaining notes are on the crystal's structure and ground state.", "In r²SCAN+rVV10, a gap as narrow as this crystal's is often half the real one, or less."], "on_the_method": {"known_error": "These bands' gap is far from HSE06's, which our tests don't cover, and a light band's mass can then be off by a factor of two or more."}}, "run_times": {"this_property": ["r²SCAN+rVV10 single point with band energies, 7 runs (18 atoms, 80 k-points): from 34 s (bands at 1 k-point) to 3.1 min (bands at 320 k-points) on 16 vCPUs (Intel Xeon), summing to 13 min.", "BoltzTraP2, band interpolation and Boltzmann transport (18 atoms, 3 bands, 524 irreducible k-points): 10 s on 4 vCPUs (Intel Xeon).", "Together these used 3.4 vCPU-hours."]}}